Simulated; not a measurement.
{"material": "amorphous Ge₄₀Ga₂₅Se₃₅", "family": "infrared chalcogenide glasses", "design": {"base": "Se", "second": "Ge", "second_percent": 40, "third": "Ga", "third_percent": 25, "fourth": null, "fourth_percent": 0}, "nominal_atomic_percent": {"Ga": 25.0, "Ge": 40.0, "Se": 35.0}, "method": "One cell of this glass, which learned potentials quenched from the melt and DFT then relaxed. One cell's values scatter about the glass's. The melts were cooled under a load, which was chosen to bring six trial glasses near their measured densities. So fast a quench leaves more disorder than a real glass has, and the composition may really crystallise or unmix. VASP then calculated the cells in r²SCAN+rVV10 at one k-point, without spin. A cell counts as relaxed if no force is over 0.15 eV/Å. A learned potential proposes how the ions follow a strain or a field, and directions in which it slides are pinned. That can leave one cell's modulus a fifth too high. The moduli are Voigt's averages, an upper bound. Neighbours are counted within 0.4 Å of the sum of their covalent radii but not across four-membered rings, and their means are over the atoms. The mean bond length averages each kind of bond's median. The formation energy is from the elements' crystals and molecules, whose runs had their own cutoff and k-meshes, with no correction. The electrons' responses are plain r²SCAN's. The spectrum is of independent electrons on a finer mesh, with the empty bands raised by HSE06's shift. Tauc's line is fitted where α is 100,000 to 400,000 per cm. The index is at 1550 nm, from that spectrum alone. The index leaves out the defects' absorption, below the Tauc gap or under 0.25 eV in r²SCAN. A nearly gapless cell's index can be a fifth from the others'.", "check_against_measurements": {"summary": "Against measurements on chalcogenide films and glasses, this method's mean error, and its root-mean-square error in a change, were: density 3% low and 4% (32 cases, and 1 with no value); Young's modulus 14% low and 20% (32 cases); index 7% high and 11% (18 cases); dielectric constant κ 4% high and 24% (8 cases, and 2 with no value); Tauc gap 22% low and 29% (27 cases). Over amorphous materials of all sorts, they were 1% high and 2% for 50 bond lengths, and 1% high and 13% for 53 coordination numbers. Between like materials the Tauc gap did no better than predicting no change. There were too few cases to judge dielectric constant κ. No formation energy or thermal conductivity was compared.", "properties": {"density": {"bar": "met", "least_change_taken_as_resolved": "10%"}, "Young's modulus": {"bar": "missed, with an error in a change of 20%, against a bar of 13% and 44% for predicting no change", "least_change_taken_as_resolved": "22%"}, "refractive index": {"bar": "missed, with an error in a change of 11%, against a bar of 3.5% and 22% for predicting no change", "least_change_taken_as_resolved": "13%"}, "mean bond length": {"bar": "missed, with an error in a change of 2.7% among films, against a bar of 2% and 22% for predicting no change", "least_change_taken_as_resolved": "4%"}, "mean coordination number": {"bar": "missed, with an error in a change of 13% (15% among films), against a bar of 10% and 69% for predicting no change", "least_change_taken_as_resolved": "17%"}}, "failed": {"Tauc gap, between like materials": "an error in a change of 29%, against a bar of 9% and 24% for predicting no change"}}, "atoms_in_the_cell": {"Ga": 24, "Ge": 39, "Se": 34}, "density_g_per_cm3": 4.985, "youngs_modulus_gpa": 61.173, "mean_coordination": 3.505, "mean_bond_length_angstrom": 2.47, "formation_energy_ev_per_atom": -0.226, "bulk_modulus_gpa": 40.39, "shear_modulus_gpa": 24.517, "failures": [], "structure_from_the_learned_potential": {"cubic_cell_side_angstrom": 13.403, "positions_angstrom": {"Ga": [[8.514, 5.159, 6.208], [0.829, 7.128, 4.001], [8.229, 10.231, 3.369], [8.187, 6.945, 1.06], [3.28, 12.729, 5.367], [0.893, 10.644, 1.865], [11.952, 10.679, 4.81], [7.711, 13.303, 0.863], [4.966, 1.93, 0.707], [7.17, 1.72, 10.903], [9.055, 1.733, 4.502], [3.318, 12.816, 9.024], [8.307, 7.076, 10.712], [7.78, 6.835, 4.605], [12.053, 4.382, 3.663], [4.539, 5.828, 1.868], [0.22, 12.653, 12.313], [4.73, 12.1, 12.183], [1.461, 2.38, 6.592], [2.734, 1.225, 10.514], [9.304, 12.111, 7.327], [11.53, 12.39, 1.571], [5.32, 7.702, 11.457], [6.528, 9.415, 8.092]], "Ge": [[5.505, 0.001, 8.043], [13.055, 5.7, 7.187], [1.822, 9.186, 0.112], [0.718, 6.561, 10.627], [1.645, 6.686, 12.939], [2.867, 3.985, 7.838], [13.264, 8.79, 5.639], [12.921, 3.264, 12.39], [3.943, 9.355, 2.865], [0.374, 1.292, 10.997], [2.998, 8.019, 7.824], [1.093, 9.592, 7.61], [4.861, 4.541, 11.451], [1.937, 11.948, 7.286], [12.398, 0.262, 9.105], [10.797, 0.881, 2.971], [11.49, 4.309, 8.481], [3.507, 10.897, 10.457], [6.337, 8.437, 5.783], [4.524, 4.736, 6.192], [10.465, 6.474, 11.604], [1.74, 6.032, 8.492], [0.21, 0.249, 6.987], [1.311, 10.527, 11.518], [12.207, 4.985, 10.744], [6.144, 2.242, 8.76], [4.049, 3.023, 9.704], [0.155, 8.931, 10.024], [3.257, 7.097, 3.542], [10.864, 1.783, 12.76], [4.38, 3.092, 4.268], [6.577, 2.063, 4.869], [0.731, 4.772, 1.0], [10.731, 1.953, 8.67], [4.586, 8.958, 9.509], [6.664, 3.626, 6.794], [9.551, 10.406, 10.68], [4.23, 7.18, 5.813], [4.045, 6.329, 12.947]], "Se": [[11.954, 10.145, 2.378], [0.607, 12.964, 1.299], [8.744, 8.697, 8.938], [12.534, 6.372, 2.345], [9.958, 5.547, 0.314], [2.34, 10.819, 3.87], [7.415, 8.435, 12.655], [5.891, 10.226, 4.152], [11.063, 12.73, 12.552], [3.391, 0.618, 12.845], [10.23, 3.804, 5.1], [2.504, 1.512, 4.513], [9.158, 1.887, 1.106], [6.511, 3.266, 12.76], [12.399, 13.048, 4.962], [9.236, 8.055, 3.037], [11.147, 11.484, 8.822], [5.776, 13.247, 5.626], [0.593, 4.688, 5.189], [9.519, 2.455, 10.793], [3.616, 3.532, 1.971], [9.45, 5.45, 8.388], [12.586, 2.412, 2.492], [9.511, 10.537, 5.486], [6.354, 5.823, 9.961], [7.242, 11.737, 8.591], [6.849, 5.543, 2.578], [8.833, 11.279, 1.355], [5.802, 0.273, 2.17], [4.184, 9.894, 0.532], [9.13, 1.091, 7.033], [11.427, 8.838, 11.531], [7.126, 12.871, 11.928], [11.555, 7.429, 6.602]]}}, "structure_relaxed_by_dft": {"cubic_cell_side_angstrom": 13.38, "positions_angstrom": {"Ga": [[8.608, 5.14, 6.235], [0.709, 7.123, 4.034], [8.166, 10.179, 3.173], [8.128, 6.858, 1.06], [3.276, 12.629, 5.299], [0.905, 10.689, 1.822], [11.854, 10.656, 4.728], [7.693, 13.295, 0.813], [4.975, 1.982, 0.661], [7.354, 1.794, 10.848], [9.123, 1.655, 4.708], [3.154, 13.093, 8.851], [8.209, 7.096, 10.721], [7.81, 6.812, 4.632], [12.017, 4.432, 3.647], [4.499, 5.76, 1.915], [0.195, 12.909, 12.18], [4.762, 12.249, 12.016], [1.753, 1.757, 7.204], [2.624, 1.487, 10.506], [9.081, 12.148, 7.059], [11.619, 12.472, 1.576], [5.211, 7.812, 11.509], [6.426, 9.381, 8.031]], "Ge": [[5.46, 0.051, 7.99], [13.066, 5.62, 7.195], [1.843, 9.313, 0.019], [0.74, 6.658, 10.671], [1.647, 6.82, 12.963], [2.842, 3.923, 7.876], [13.113, 8.751, 5.661], [12.879, 3.567, 12.683], [3.947, 9.297, 2.743], [0.307, 1.8, 11.143], [2.974, 7.908, 7.842], [1.087, 9.45, 7.592], [4.894, 4.584, 11.419], [1.98, 11.739, 7.21], [12.394, 12.735, 9.285], [10.679, 0.892, 2.961], [11.666, 4.121, 8.565], [3.427, 11.108, 10.293], [6.266, 8.379, 5.726], [4.467, 4.687, 6.177], [10.407, 6.516, 11.489], [1.724, 5.953, 8.566], [0.094, 13.274, 7.092], [1.259, 10.725, 11.428], [12.246, 5.095, 10.783], [6.28, 2.249, 8.715], [4.185, 3.075, 9.685], [0.158, 8.992, 10.011], [3.133, 7.087, 3.488], [10.84, 1.969, 12.902], [4.331, 3.007, 4.295], [6.568, 1.996, 4.827], [0.745, 5.011, 1.164], [11.743, 1.75, 9.454], [4.479, 9.028, 9.492], [6.659, 3.629, 6.718], [9.466, 10.375, 10.365], [4.14, 7.137, 5.761], [4.027, 6.298, 12.955]], "Se": [[11.921, 10.155, 2.272], [0.663, 13.024, 1.304], [8.61, 8.518, 8.807], [12.369, 6.477, 2.328], [9.928, 5.551, 0.228], [2.318, 10.701, 3.857], [7.364, 8.432, 12.668], [5.854, 10.156, 4.045], [11.048, 12.873, 12.58], [3.363, 0.707, 12.764], [10.332, 3.764, 5.204], [2.45, 1.484, 4.752], [9.058, 1.945, 1.183], [6.565, 3.321, 12.712], [12.531, 12.957, 4.854], [9.199, 8.002, 2.973], [10.87, 11.056, 8.344], [5.769, 13.143, 5.589], [0.66, 4.809, 5.086], [9.715, 2.537, 10.856], [3.542, 3.457, 1.993], [9.452, 5.0, 8.505], [12.515, 2.393, 2.549], [9.377, 10.522, 5.28], [6.306, 5.886, 9.893], [7.139, 11.699, 8.5], [6.821, 5.464, 2.629], [8.791, 11.24, 1.189], [5.733, 0.234, 2.065], [4.218, 9.892, 0.43], [9.299, 1.076, 7.034], [11.395, 8.937, 11.371], [7.18, 12.917, 11.815], [11.491, 7.336, 6.732]]}}, "run_times": ["melt and quench on a learned NEP in LAMMPS, and an anneal on PET-MAD-S 1.6, 6 runs (97 to 103 atoms): 1,288 to 1,417 s each on 4 vCPUs (AMD EPYC).", "r²SCAN+rVV10 relaxation in VASP, 6 runs (97 to 103 atoms): 234 to 1,193 s each on 16 vCPUs (AMD EPYC).", "r²SCAN response to a field in VASP, 4 runs (97 to 103 atoms): 1,047 to 2,219 s each on 16 vCPUs (AMD EPYC, Intel Xeon).", "r²SCAN+rVV10 force constants in VASP, 4 runs (97 to 103 atoms): 448 to 628 s each on 16 vCPUs (AMD EPYC, Intel Xeon).", "r²SCAN+rVV10 elastic constants in VASP, 6 runs (97 to 103 atoms): 528 to 1,800 s each on 16 vCPUs (AMD EPYC, Intel Xeon).", "HSE06 levels in VASP, 4 runs (97 to 103 atoms): 138 to 219 s each on 16 vCPUs (AMD EPYC, Intel Xeon).", "r²SCAN optical spectrum in VASP, 4 runs (97 to 103 atoms): 308 to 849 s each on 16 vCPUs (AMD EPYC, Intel Xeon)."]}